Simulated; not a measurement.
{"formula": "LiBaPO4", "space_group": "P31c", "property": "lattice thermal conductivity", "of": {"temperature_K": 300}, "method": {"name": "the phonons' Boltzmann equation with three-phonon, four-phonon and isotope scattering, and wave-like tunnelling between branches, on forces from r²SCAN", "program": "The DFT code, and phono3py 4.13, with our own scripts for the force constants, the four-phonon rates and the isotopes' scattering", "known_error": "In our test of r²SCAN near 300 K on 7 crystals with such strongly damped phonons, it was typically a factor of 1.4 from the measured value, and mostly too low. Our first tests had four-phonon rates from the quartic constants alone. With this record's method, on r²SCAN's or r²SCAN+rVV10's forces from the DFT code, 68 crystals' conductivities near 300 K lay a median of 12% above their measured values, and missed them by a factor of 1.3 on average. Most of those have no molecular ion."}, "notes": ["The crystal is taken as perfectly ordered, and any mixing of its elements on one kind of site, as in a solid solution, would usually lower the conductivity, and greatly if their masses differ widely.", "The conductivity is a mean over directions, for the perfect lattice as it is at 0 K, whether or not that survives to this temperature.", "The force constants were fitted to the forces in 100 randomly displaced supercells, with Born charges found by perturbation theory with r²SCAN.", "The strongest bonds set the cubic forces' share, which says little of a loosely held atom.", "The carriers' medians are weighted by the heat that each mode carries, and that of the free path needn't be the product of the other two. These medians follow whichever modes still carry the heat, so more scattering can raise them.", "Branches are counted from the lowest at each wavevector.", "The phonons' mesh has 605 wavevectors, and a listed mode's share of the heat is that of all its equivalent wavevectors together. The modes nearest Γ also stand for the longer waves that the mesh misses, so their shares, and those of the lowest frequencies, depend on the mesh. The four-phonon rates are sampled at random, so the lifetime and share of a mode that is scattered mostly that way can be far off.", "Tunnelling between branches is in the conductivity, and is left out of the shares of the heat and of the medians.", "An element's sites are numbered in the order in which the structure lists them.", "Wavevectors q are in the reciprocal axes of the conventional cell.", "The remaining notes are on the crystal's structure and ground state.", "The gap in r²SCAN is typically 20 to 30% too narrow, by our tests."], "caution": "Some of these results are doubtful; see the notes after them.", "structure": {"cell": {"a": 5.116, "c": 8.692}, "sites": [["Li", "2b", "1/3", "2/3", 0], ["Ba", "2a", 0, 0, 0.1923], ["P", "2b", "1/3", "2/3", 0.3956], ["O", "2b", "1/3", "2/3", 0.2175], ["O", "6c", 0.0519, 0.3757, 0.4505]], "relaxed_in": "r²SCAN", "starting_structure": "a calculated one from the Open Quantum Materials Database"}, "values": {"conductivity_W_per_m_K": 0.99, "conductivity_by_axis_W_per_m_K": {"a": 0.81, "b": 0.81, "c": 1.3}, "isotopically_pure_conductivity_W_per_m_K": 0.99, "conductivity_in_100_nm_grains_W_per_m_K": 0.94, "conductivity_by_axis_within_one_100_nm_grain_W_per_m_K": {"a": 0.79, "b": 0.79, "c": 1.2}, "frequency_below_which_heat_is_carried_in_100_nm_grains_cm-1": {"50%": 66, "90%": 232}, "percent_of_heat_by_the_lowest_three_branches_in_100_nm_grains": 54, "lattice_thermal_diffusivity_mm2_per_s": 0.49, "isochoric_heat_capacity_MJ_per_m3_K": 2.03, "heat_carriers": {"median_free_path_nm": null, "median_speed_km_per_s": 2.3, "median_lifetime_ps": null, "percent_of_heat_capacity_that_carries_half_the_heat": null}, "frequency_below_which_heat_is_carried_cm-1": {"50%": 63, "90%": 225}, "percent_of_heat_by_frequency_cm-1": {"0 to 50": 36, "50 to 100": 32, "100 to 150": 12, "150 to 200": 7, "200 to 250": 5, "250 to 300": 1, "300 to 350": 0, "350 to 400": 1, "400 to 450": 2, "over 450": 4}, "percent_of_heat_by_branch": {"1": 16, "2": 26, "3": 15, "4": 3, "5": 7, "6": 2, "7 to 42": 32}, "modes_that_carry_the_most_heat": [{"branch": 3, "at": "q = (0, 0, 1/5)", "equivalent_wavevectors": 2, "frequency_cm-1": 47, "speed_km_per_s": 6.0, "lifetime_ps": null, "percent_of_heat": null}, {"branch": 2, "at": "q = (1/11, 0, 1/5)", "equivalent_wavevectors": 12, "frequency_cm-1": 32, "speed_km_per_s": 3.2, "lifetime_ps": null, "percent_of_heat": null}, {"branch": 2, "at": "q = (1/11, 0, 0)", "equivalent_wavevectors": 6, "frequency_cm-1": 23, "speed_km_per_s": 3.1, "lifetime_ps": null, "percent_of_heat": null}, {"branch": 1, "at": "q = (1/11, 0, 1/5)", "equivalent_wavevectors": 12, "frequency_cm-1": 25, "speed_km_per_s": 3.0, "lifetime_ps": null, "percent_of_heat": null}, {"branch": 2, "at": "q = (2/11, 0, 1/5)", "equivalent_wavevectors": 12, "frequency_cm-1": 45, "speed_km_per_s": 2.7, "lifetime_ps": null, "percent_of_heat": null}, {"branch": 2, "at": "q = (1/11, 0, 2/5)", "equivalent_wavevectors": 12, "frequency_cm-1": 53, "speed_km_per_s": 2.7, "lifetime_ps": null, "percent_of_heat": null}, {"branch": 3, "at": "q = (1/11, 0, 0)", "equivalent_wavevectors": 6, "frequency_cm-1": 32, "speed_km_per_s": 4.2, "lifetime_ps": null, "percent_of_heat": null}, {"branch": 3, "at": "q = (1/11, 0, 1/5)", "equivalent_wavevectors": 12, "frequency_cm-1": 53, "speed_km_per_s": 3.9, "lifetime_ps": null, "percent_of_heat": null}], "heat_capacity_weighted_anharmonic_linewidth_percent_of_frequency": 6.5, "cubic_forces_at_classical_thermal_displacements_percent_of_harmonic": 15, "four_phonon_percent_of_heat_carrying_phonons_scattering": 17, "tunnelling_percent_of_conductivity": 38}, "ground_state": {"method": "r²SCAN", "program": "dft", "energy_above_hull_meV_per_atom": 7, "magnetic_order": "none"}, "notes_on_the_results": {"notes": ["The isotopes' scattering is by Tamura's formula, with each atom's density of modes from our own sum over 23,809 wavevectors, in place of phono3py's widths.", "The four-phonon rates are our own sum of the golden rule. Beside the quartic constants, their amplitude has the cubic ones in second order, which cancel much of the quartic term where stiff bonds swing.", "Resonances, which the three-phonon rates already count, are subtracted from the four-phonon ones, and a rate that then falls below zero is set to zero.", "In a piezoelectric crystal single modes' lifetimes are sensitive to the dynamical quadrupoles, which are left out. So the listed modes have no lifetimes or shares of the heat, and only the speed is given for the carriers.", "The conductivity would be 15% higher without four-phonon scattering, and unchanged in the relaxation-time approximation.", "Our own correction for the longest sound waves, which phono3py's mesh samples poorly, gives 7% of the conductivity.", "The grains' walls are taken to scatter every phonon. The conductivity in grains includes 0.38 W/(m K) of tunnelling, which was calculated again with the walls' scattering added to the modes' widths. The values by axis within one grain include tunnelling.", "Tunnelling isn't calculated again for the mean values without four-phonon scattering and with one isotope of each element, but is held at 0.38 W/(m K).", "By the fitted force constants, the lowest optical mode at Γ is 49 cm⁻¹, with 72% of its kinetic energy on O (44% on O2 and 28% on O1) and 28% on Ba; and the lowest mode of the waves that double the cell, at A, is 52 cm⁻¹, moving the atoms mostly perpendicular to c, with 65% of its kinetic energy on Ba and 24% on O (23% on O2). A mode can be low because its atoms are heavy, so these shares needn't show which atom is held most loosely.", "At 300 K its phonons are strongly damped. Heat then also shifts their frequencies, which is left out, and can change the value by a third or more.", "A separate calculation of its harmonic spectrum, by frozen waves, found no imaginary mode at its own wavevectors.", "The remaining notes are on the crystal's structure and ground state.", "The crystal's relaxation began in space group Cc with 14 atoms in the primitive cell, and ended within 0.03 Å of the higher symmetry of space group P31c."]}, "run_times": {"this_property": ["Drawing of randomly displaced supercells: 3 s on 4 vCPUs (AMD EPYC).", "r²SCAN single point, 72 runs: from 6 s (70 atoms, 4 k-points) to 14 s (70 atoms, 2×2×2 k-mesh) on 16 vCPUs (AMD EPYC), summing to 10 min.", "r²SCAN single point, 32 runs: from 14 s (42 atoms, 6 k-points) to 21 s (42 atoms, 2×2×2 k-mesh) on 4 vCPUs (AMD EPYC), summing to 9.5 min.", "r²SCAN DFPT permittivity and Born charges with their ground state (14 atoms, 48 k-points, further k-points of its own for the field's response): 15 s on 16 vCPUs (AMD EPYC).", "phono3py and our own script, phonon Boltzmann transport with three-phonon scattering and randomly sampled four-phonon processes, after a fit of force constants to given forces (14 atoms, 605 three-phonon q-points): 14 min on 16 vCPUs (AMD EPYC).", "Together these used 7.2 vCPU-hours."]}}